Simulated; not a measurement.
{"formula": "InP", "crystal": "InP", "space_group": "F-43m", "property": "how much a point defect lowers the lattice thermal conductivity", "of": {"defect": "Cr on In's site", "site": "4a (0, 0, 0)", "charge": 0, "unpaired_electrons": 3, "guest's_distance_from_that_site_in_r²SCAN_Å": 0.06, "masses_amu": {"Cr": 52.0, "In": 114.8}, "1e20_per_cm3_as_percent_of_the_atoms": 0.26}, "series": ["Defects on In's site in InP, at a charge of 0, as scatterers of heat", "Cr on In's site in InP, at each charge, as a scatterer of heat", "Cr on In's site in different crystals, at a charge of 0, as a scatterer of heat"], "method": {"programs": "VASP 6.6.1 for the forces, phono3py 4.13 for three-phonon scattering and the Boltzmann equation, FourPhonon 1.3 for four-phonon scattering, and our own scripts for the sum over the three lowest branches, isotope scattering (by Tamura's formula), relaxations, force constants and T-matrix", "steps": ["The defect's spin and starting structure were taken from a separate search of ours in VASP, among several structures. By that search's energies in r²SCAN+rVV10, set against HSE06's band edges, this is its stable charge for Fermi levels from 0.5 to 1.03 eV above the valence-band top, in a gap of 1.42 eV.", "It was relaxed in r²SCAN in supercells of 64 and 216 sites, and from r²SCAN's structure in HSE06 and in PBEsol in 64, each at that method's own lattice constants, with its spin held. Since one k-point can distort a defect in the small supercell, r²SCAN relaxed it there with 4 symmetric ones, and the force that one alone then leaves was taken out of the other two methods' relaxations. Its distances and stretching constants are given for the large supercell in r²SCAN, and for the small one in the other two. ", "In each of those, force constants were calculated for the guest and its first neighbours, and for any far-moved or spin-bearing atoms and their neighbours, by moves of ±0.02 Å, with symmetry used for equivalent atoms. In r²SCAN's small supercell that was done for the nearest 17 atoms, out to about the second neighbours, and every method takes the outer ones' part from there. HSE06 and PBEsol take the change from the small supercell to the large one from r²SCAN. Further out, to about 12 Å, the change in the force constants comes from the defect's strain and the pure crystal's third-order constants.", "Each phonon's rate of scattering is the T-matrix's, which holds to all orders for one defect in an endless crystal (after Mingo and others, 2010). It's averaged over the defect's orientations, multiplied by the concentration, and added to the phonon's other rates. A rate that is given for a frequency is a weighted mean over the phonons within about 12% of it, each scaled to it as the fourth power (or within about 20% and as the square, for the pure crystal's). So near a sharp resonance it can be far from the rate at that very frequency. Mass and bonds interfere, so their separate parts don't add up to the whole. A resonance here is a frequency at which one scattering channel's phase shift rises through an odd multiple of π/2, where that channel scatters as strongly as it can. It may be sharp or very broad, and is counted only if the shift goes on by at least 0.1π before it falls back. The shifts are found with the crystal's spectrum smoothed over about 0.2% of its highest frequency, so a resonance that needs a sharper feature of that spectrum, such as a flat band's edge, isn't counted. In 200 tests on coarser grids of frequencies and wavevectors, 96% gave the same result within 3%. In the others the lowest resonance moved by up to 60%, or was found on only one grid.", "The pure crystal was relaxed in each method, at 0 K and with no thermal expansion. HSE06's was relaxed in r²SCAN with the hybrid's change in the forces and stress added, as found in a supercell of 64 atoms.", "Its harmonic force constants come from moving each atom by ±0.02 Å, in r²SCAN in a supercell of 216 atoms. HSE06's and PBEsol's are those, plus the method's own difference from r²SCAN in 64 atoms. Each supercell has one k-point, away from Γ, and a cutoff of 420 eV. The host's In has its d shell in the PAW core. The dipoles' long-range part has VASP's Born charges in PBEsol, and the electronic permittivity in r²SCAN from our DFT code. It's multiplied by 1.01 in HSE06 and 0.87 in PBEsol, as fitted to their distant force constants.", "Its third- and fourth-order constants were fitted to the forces in small, randomly shaken supercells, in r²SCAN and in PBEsol. HSE06 has no fit of its own. It takes r²SCAN's, with the third order multiplied by 1.04, the ratio of the two methods' cubic forces in one shaken supercell.", "The conductivity is the lattice's alone, with three-phonon, four-phonon and natural isotope scattering, and is a mean over directions unless one is named. Relaxation times were summed over a mesh of 29,791 wavevectors, except in the three lowest branches, which our own script summed over 6,000 distinct ones that crowd towards Γ. There the three- and four-phonon rates are interpolated, with the three-phonon ones near Γ calculated on meshes two and four times as fine. For longer waves than were calculated, both are taken to fall as the square of the frequency. What the full solution of the Boltzmann equation adds to the relaxation times' result was taken from a mesh of 9,261 wavevectors, and the tunnelling between branches was added."], "known_error": "This method missed our pass mark against measurements at 300 K. For 11 impurities that give few free carriers, r²SCAN's added thermal resistivity is typically off by a factor of 1.6, either way, where the mark was 1.5. The worst three are off by 2.5 to 3, and the conductivity itself typically by 22%. Of 21 pairs of their samples that differ clearly, 15 are in the right order. A twelfth impurity gave no result. The change in the force constants is cut off beyond the nearest atoms, in every method alike. Against r²SCAN's own forces for a frozen sound wave, on ten dopants, that put the bonds' part of the scattering off by about 10% in the middle of the acoustic band, and by a typical factor of 1.5 (2.7 at worst) at the lowest frequencies tested, either way. Against published calculations of 12 defects, r²SCAN's added resistivity is within 40% for nine. For three shallow dopants it's about two to four times smaller than theirs, which we haven't explained."}, "results": {"r²SCAN": {"mean_conductivity_at_300_K_W_per_m_K": {"pure": 63.4, "1e17 per cm³": 62.5, "1e18 per cm³": 56.6, "1e19 per cm³": 35.7, "1e20 per cm³": 12.0, "1e21 per cm³": 2.72}, "defects_per_cm3_that_lower_it_by": {"a tenth": 9.1e+17, "half": 1.4e+19}, "with_1e20_defects_per_cm3": {"fall_at_300_K_percent": 81, "added_thermal_resistivity_at_300_K_m_K_per_kW": 67, "conductivity_at_300_K_with_part_of_the_scattering_W_per_m_K": {"the change of mass alone": 40.7, "the change of the bonds alone": 14.9}, "other_conductivities_W_per_m_K": {"at 200 K": {"pure": 114, "with_defects": 14.5}, "at 400 K": {"pure": 41.8, "with_defects": 10.4}, "at 600 K": {"pure": 23.1, "with_defects": 8.07}, "with boundaries that limit free paths to 20 nm, at 300 K": {"pure": 5.05, "with_defects": 3.38}, "with boundaries that limit free paths to 100 nm, at 300 K": {"pure": 14.2, "with_defects": 6.2}, "with boundaries that limit free paths to 1000 nm, at 300 K": {"pure": 36.9, "with_defects": 8.71}}, "below_which_half_of_the_heat_is_carried_by_relaxation_times_at_300_K": {"frequency_THz": {"pure": 1.5}, "free_path_nm": {"pure": 620}}, "mean_scattering_rates_of_phonons_at_300_K_per_ns": {"0.5 THz": {"by_the_defects": 11, "by_their_mass_alone": 0.015, "by_their_bonds_alone": 12, "in_the_pure_crystal": 1.2}, "1 THz": {"by_the_defects": 250, "by_their_mass_alone": 0.29, "by_their_bonds_alone": 220, "in_the_pure_crystal": 5.0}, "1.5 THz": {"by_the_defects": 60, "by_their_mass_alone": 2.2, "by_their_bonds_alone": 55, "in_the_pure_crystal": 5.9}, "2 THz": {"by_the_defects": 47, "by_their_mass_alone": 13, "by_their_bonds_alone": 42, "in_the_pure_crystal": 20}}}, "lowest_resonance": {"frequency_THz": 0.84}, "the_guest's_neighbours": [{"to": "3 P", "distance_Å": 2.39, "stretching_constant_eV_per_Å2": 5.7}, {"to": "1 P", "distance_Å": 2.41, "stretching_constant_eV_per_Å2": 5.1}], "In's_neighbours_in_the_pure_crystal": [{"to": "4 P", "distance_Å": 2.58, "stretching_constant_eV_per_Å2": 5.6}], "principal_stiffnesses_against_moving_that_atom_alone_eV_per_Å2": {"Cr": [9.3, 9.3, 10.1], "In in the pure crystal": [9.1, 9.1, 9.1]}}, "HSE06": {"mean_conductivity_at_300_K_W_per_m_K": {"pure": 70.2, "1e17 per cm³": 68.0, "1e18 per cm³": 60.0, "1e19 per cm³": 35.3, "1e20 per cm³": 10.1, "1e21 per cm³": 1.66}, "defects_per_cm3_that_lower_it_by": {"a tenth": 5.7e+17, "half": 1e+19}, "with_1e20_defects_per_cm3": {"fall_at_300_K_percent": 86, "added_thermal_resistivity_at_300_K_m_K_per_kW": 85, "conductivity_at_300_K_with_part_of_the_scattering_W_per_m_K": {"the change of mass alone": 44.8, "the change of the bonds alone": 13.6}, "other_conductivities_W_per_m_K": {"at 200 K": {"pure": 124, "with_defects": 11.4}, "at 400 K": {"pure": 46.4, "with_defects": 8.99}, "at 600 K": {"pure": 26.5, "with_defects": 7.27}, "with boundaries that limit free paths to 20 nm, at 300 K": {"pure": 5.17, "with_defects": 3.53}, "with boundaries that limit free paths to 100 nm, at 300 K": {"pure": 14.8, "with_defects": 6.58}, "with boundaries that limit free paths to 1000 nm, at 300 K": {"pure": 39.8, "with_defects": 9.06}}, "below_which_half_of_the_heat_is_carried_by_relaxation_times_at_300_K": {"frequency_THz": {"pure": 1.6}, "free_path_nm": {"pure": 690}}, "mean_scattering_rates_of_phonons_at_300_K_per_ns": {"0.5 THz": {"by_the_defects": 53, "by_their_mass_alone": 0.013, "by_their_bonds_alone": 45, "in_the_pure_crystal": 1.1}, "1 THz": {"by_the_defects": 220, "by_their_mass_alone": 0.25, "by_their_bonds_alone": 210, "in_the_pure_crystal": 4.9}, "1.5 THz": {"by_the_defects": 56, "by_their_mass_alone": 1.8, "by_their_bonds_alone": 51, "in_the_pure_crystal": 4.6}, "2 THz": {"by_the_defects": 43, "by_their_mass_alone": 9.9, "by_their_bonds_alone": 37, "in_the_pure_crystal": 17}}}, "lowest_resonance": {"frequency_THz": 0.29}, "the_guest's_neighbours": [{"to": "4 P", "distance_Å": 2.42, "stretching_constant_eV_per_Å2": 5.2}], "In's_neighbours_in_the_pure_crystal": [{"to": "4 P", "distance_Å": 2.56, "stretching_constant_eV_per_Å2": 5.8}], "principal_stiffnesses_against_moving_that_atom_alone_eV_per_Å2": {"Cr": [8.8, 9.1, 9.8], "In in the pure crystal": [9.4, 9.4, 9.4]}}, "PBEsol": {"mean_conductivity_at_300_K_W_per_m_K": {"pure": 52.4, "1e17 per cm³": 51.8, "1e18 per cm³": 47.4, "1e19 per cm³": 30.9, "1e20 per cm³": 11.8, "1e21 per cm³": 3.24}, "defects_per_cm3_that_lower_it_by": {"a tenth": 1e+18, "half": 1.6e+19}, "with_1e20_defects_per_cm3": {"fall_at_300_K_percent": 78, "added_thermal_resistivity_at_300_K_m_K_per_kW": 66, "conductivity_at_300_K_with_part_of_the_scattering_W_per_m_K": {"the change of mass alone": 35.2, "the change of the bonds alone": 13.8}, "other_conductivities_W_per_m_K": {"at 200 K": {"pure": 97.6, "with_defects": 14.9}, "at 400 K": {"pure": 34.2, "with_defects": 9.86}, "at 600 K": {"pure": 18.5, "with_defects": 7.36}, "with boundaries that limit free paths to 20 nm, at 300 K": {"pure": 4.65, "with_defects": 3.12}, "with boundaries that limit free paths to 100 nm, at 300 K": {"pure": 12.4, "with_defects": 5.51}, "with boundaries that limit free paths to 1000 nm, at 300 K": {"pure": 30.6, "with_defects": 7.74}}, "below_which_half_of_the_heat_is_carried_by_relaxation_times_at_300_K": {"frequency_THz": {"pure": 1.4}, "free_path_nm": {"pure": 630}}, "mean_scattering_rates_of_phonons_at_300_K_per_ns": {"0.5 THz": {"by_the_defects": 7.1, "by_their_mass_alone": 0.017, "by_their_bonds_alone": 7.3, "in_the_pure_crystal": 1.5}, "1 THz": {"by_the_defects": 230, "by_their_mass_alone": 0.35, "by_their_bonds_alone": 230, "in_the_pure_crystal": 4.5}, "1.5 THz": {"by_the_defects": 52, "by_their_mass_alone": 3.1, "by_their_bonds_alone": 49, "in_the_pure_crystal": 9.6}, "2 THz": {"by_the_defects": 57, "by_their_mass_alone": 21, "by_their_bonds_alone": 54, "in_the_pure_crystal": 27}}}, "lowest_resonance": {"frequency_THz": 0.84}, "the_guest's_neighbours": [{"to": "4 P", "distance_Å": 2.34, "stretching_constant_eV_per_Å2": 6.0}], "In's_neighbours_in_the_pure_crystal": [{"to": "4 P", "distance_Å": 2.57, "stretching_constant_eV_per_Å2": 5.6}], "principal_stiffnesses_against_moving_that_atom_alone_eV_per_Å2": {"Cr": [10.5, 10.5, 10.9], "In in the pure crystal": [8.9, 8.9, 8.9]}}}, "agreement": "At 300 K, 1e20 of these defects per cm³ lower the mean conductivity by 81% in r²SCAN, 86% in HSE06 and 78% in PBEsol. So the methods roughly agree on the added resistivity, whose largest value is 1.29 times the smallest. Beside that of the In that it replaces, the guest's mean stiffness is 5% higher in r²SCAN, 2% lower in HSE06 and 20% higher in PBEsol. In every method the change of the bonds alone scatters more than that of mass. The lowest resonance is at 0.84 THz in r²SCAN, 0.29 THz in HSE06 and 0.84 THz in PBEsol.", "structure": {"host": {"cell_in_Å": {"r²SCAN": {"a": 5.947}, "HSE06": {"a": 5.922}, "PBEsol": {"a": 5.932}}, "sites_in_r²SCAN": [["In", "4a", 0.0, 0.0, 0.0], ["P", "4c", 0.25, 0.25, 0.25]], "starting_structure": "a measured one from the Crystallography Open Database"}, "the_guest's_place_in_r²SCAN_as_fractions_of_the_cell": [0.994, 0.994, 0.006], "nearby_atoms_in_r²SCAN_in_Å_from_the_guest_with_x_along_a_and_y_in_the_plane_of_a_and_b": [["Cr", 0.0, 0.0, 0.0], ["P", 1.42, 1.42, 1.28], ["P", -1.28, 1.42, -1.42], ["P", 1.42, -1.28, -1.42], ["P", -1.39, -1.39, 1.39], ["In", -2.88, 0.04, -2.95], ["In", 2.95, 0.04, 2.88], ["In", 2.95, -2.88, -0.04], ["In", 0.04, -2.88, -2.95], ["In", -2.88, 2.95, -0.04], ["In", 0.04, 2.95, 2.88], ["In", -2.93, -2.93, -0.01], ["In", 0.01, -2.93, 2.92], ["In", -2.93, 0.01, 2.92], ["In", 2.99, 2.99, -0.05], ["In", 0.05, 2.99, -2.99], ["In", 2.99, 0.05, -2.99]]}, "notes": {"on all the methods": ["These values are for this defect alone, spread at random, with no clusters or precipitates. The higher concentrations may be far more than the crystal can dissolve.", "Scattering by the defect's spin, or by its hopping between equivalent distortions, is left out.", "In r²SCAN the defect has less symmetry in the small supercell than in the large one. So where HSE06 and PBEsol split neighbours or stiffnesses that are alike in r²SCAN, that's probably their small supercell's doing.", "Spin–orbit coupling is left out.", "In r²SCAN, the added resistivity at 1e20 per cm³ changes by 3.5% without the finest mesh of wavevectors, by relaxation times, and by 4.2% if the second neighbours' own force constants come from the strain alone.", "The pure crystal's own force constants and scattering rates were calculated once beforehand, in 161 core-hours, which the runs below leave out."], "on HSE06": ["An atom beside the defect is held so loosely that it would move by 0.38 Å (root mean square) along its softest direction at 300 K, against 0.10 Å in the pure crystal. Harmonic force constants describe that poorly, so these values are rough."], "on PBEsol": ["Its highest filled level lies only 0.31 eV below the lowest empty one of that spin. The force constants are sensitive to that gap, and phonons may also scatter by exciting the electrons, which is left out."]}, "run_times": ["r²SCAN relaxation in VASP, 5 runs (64 to 216 atoms): 528 to 3,470 s each on 32 vCPUs (AMD EPYC).", "r²SCAN relaxation in VASP (64 atoms): 162 s on 16 vCPUs (AMD EPYC).", "r²SCAN force constants in VASP, 3 runs (64 atoms): 1,316 to 2,444 s each on 16 vCPUs (AMD EPYC).", "the change in the force constants, and the supercell's stability, 4 runs: 1 to 2 s each on 4 vCPUs (AMD EPYC, Intel Xeon).", "r²SCAN force constants in VASP, 3 runs (216 atoms): 4,571 to 5,471 s each on 32 vCPUs (AMD EPYC).", "the T-matrix, and the Boltzmann equation in phono3py, 3 runs: 255 to 372 s each on 16 vCPUs (AMD EPYC, Intel Xeon).", "the scattering's phase shifts, for any resonances, 3 runs: 60 to 65 s each on 16 vCPUs (AMD EPYC).", "HSE06 relaxation in VASP (64 atoms): 1,431 s on 32 vCPUs (AMD EPYC).", "HSE06 single point, with the orbitals' phases, in VASP (64 atoms): 518 s on 32 vCPUs (AMD EPYC).", "HSE06 force constants in VASP, 2 runs (64 atoms): 4,253 to 5,110 s each on 32 vCPUs (AMD EPYC).", "PBEsol relaxation in VASP (64 atoms): 341 s on 16 vCPUs (AMD EPYC).", "PBEsol force constants in VASP (64 atoms): 578 s on 16 vCPUs (AMD EPYC)."]}